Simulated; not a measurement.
{"material": "amorphous SiO₂/largely crystalline HfO₂ with an oxide layer of 50% In and 50% U", "family": "dipole layers between amorphous silica and largely crystalline hafnia", "design": {"dopant": "U", "codopant": "In", "share": 50}, "added_cations_1e14_per_cm2": {"In": 3.63, "U": 3.63}, "method": "Learned potentials made this structure. NEP89 quenched the two films, and PET-MAD relaxed them, and then, with every mass set to 25 u, melted the middle of the stack at 5000 K, held it at 3200 K for 4.5 ps, cooled it to 1400 K in 9 ps and then to 100 K, and relaxed it. r²SCAN at 500 eV (PAW, Γ point, dipole correction) then relaxed it for up to 12 steps, towards 0.12 eV/Å. Atoms tagged 0 stayed where the potentials put them, and those tagged 2 moved as one body. The undoped stacks' and crystalline oxides' values were calculated beforehand in the DFT code, with the same PAW files. A threshold shift is the vacuum step of a blank, which is the same stack with a layer of HfO₂, less this stack's.", "check_against_measurements": "This method missed its check: for six elements, differences between mean shifts were 0.32 V off, where 0.25 was allowed and predicting no change gives 0.44. That supports a large change's direction, and not its size. The other quantities are unchecked. No measured shift was compared for In. No measured shift was compared for U.", "limits": "There is no silicon channel, gate metal or fixed charge, and the layer was put at the interface by hand. The potentials have no explicit long-range electrostatics. PET-MAD's energies favour large dipoles more than r²SCAN's do, so it probably exaggerates differences between layers. The slab's free faces can set its gap. The melt's height is fixed by an assumed volume for each oxide, which the added thickness mostly repeats.", "note": "This is one small glass. Its step scatters from glass to glass by 0.6 to 1.2 V, depending on the layer, so only the mean of many is a prediction. A state's shares are as the DFT code divides it among the atoms, and another division would give other shares.", "zero_of_the_shifts": "The blank only adds HfO₂ to HfO₂, which should shift nothing, yet its vacuum step lies 0.26 ± 0.05 V from that of the stack with no layer, for an unknown cause. So the zero of these shifts is unsure by about that much, and those from the blank were mostly more negative than the measured ones. This layer's mean shift is negative from the blank and positive from the stack with no layer, so the calculation doesn't show which way it moves a threshold.", "threshold_shift_of_all_cells_V": {"mean": -0.14, "standard_error": 0.062, "cells": 125, "mean_from_the_stack_with_no_layer": 0.115}, "r2SCAN": {"vacuum_step_hafnia_less_silica_eV": -0.669, "slab_gap_eV": 1.393, "highest_filled_state_shares": {"Si": 0.04, "O": 0.95, "Hf": 0.0, "U": 0.0, "In": 0.01}, "lowest_empty_state_shares": {"Si": 0.0, "O": 0.1, "Hf": 0.0, "U": 0.89, "In": 0.0}, "threshold_shift_V": 0.273, "largest_force_left_eV_per_angstrom": 0.114, "dopants": {"In": {"effective_coordination_number": 4.86, "oxygen_bond_angstrom": 2.13, "share_of_its_oxygens_on_Si": 0.5, "share_of_its_oxygens_on_Hf": 0.5}, "U": {"effective_coordination_number": 4.83, "oxygen_bond_angstrom": 2.052, "share_of_its_oxygens_on_Si": 0.19, "share_of_its_oxygens_on_Hf": 0.62}}, "Si_O_Si_bridges": 39, "oxygens_on_one_Si": 18, "O_O_bonds": 0}, "structure_from_the_learned_potentials": {"cell_angstrom": [10.5, 10.5, 31.0], "elements": "Si O O Si Si Si Si O O Si Si O Si O O O O O O Si O O Si O O O O Si O Si O Si O O O O O O Si O O O Si O Si O Si Si O Si O Si Si O O Si O O O O O O O Si O Si O O O O O O O O O O Hf O O O O O O Hf Hf O Hf Hf Hf Hf O Hf O O Hf Hf Hf O O O O O O Hf Hf O O O O O O O Hf O O Hf O O O O O Hf O Hf O O O O O O O Hf O Hf O Hf Hf O O O Hf O Hf Hf O O O O O O O O O U U In In O U U O O O O In O In O O O", "tags": "11100111110010101000110110011010100010101011100001110010100110110111010111121121121111111211121121112122112111212211122121112212122112112111221111111111111111111111111111", "positions_angstrom": [[10.181, 1.472, 13.256], [4.0, 4.384, 10.918], [4.375, 6.762, 12.048], [3.596, 3.694, 6.852], [5.059, 10.08, 8.672], [2.527, 2.99, 17.631], [1.016, 5.406, 13.352], [9.068, 0.968, 12.138], [8.11, 5.005, 13.209], [0.896, 8.393, 12.698], [6.963, 6.134, 8.44], [6.933, 4.547, 8.73], [9.295, 10.105, 11.289], [4.485, 0.013, 5.462], [6.191, 1.89, 13.137], [4.47, 0.942, 7.976], [1.068, 1.822, 12.448], [0.477, 1.61, 8.119], [4.698, 9.013, 7.524], [1.615, 8.083, 7.311], [4.671, 6.052, 15.51], [10.322, 5.799, 9.549], [4.222, 6.594, 6.805], [0.831, 4.772, 11.85], [8.289, 3.724, 10.837], [10.227, 4.294, 7.462], [6.672, 10.283, 8.839], [3.056, 9.786, 14.233], [3.144, 0.36, 13.036], [5.058, 1.201, 6.459], [8.625, 6.565, 11.248], [3.952, 9.093, 6.061], [10.099, 10.484, 9.954], [4.401, 7.62, 5.524], [2.312, 8.982, 6.102], [0.42, 6.954, 7.239], [1.906, 8.603, 11.54], [8.428, 6.353, 7.737], [4.202, 3.103, 9.942], [5.656, 6.439, 7.548], [10.034, 9.144, 12.359], [4.059, 3.789, 8.4], [2.715, 1.794, 12.345], [3.276, 1.99, 10.771], [7.229, 3.256, 9.643], [4.502, 2.638, 6.008], [7.608, 0.792, 7.94], [0.862, 3.185, 7.936], [8.03, 2.126, 8.811], [7.469, 7.74, 11.064], [0.323, 6.918, 13.166], [1.151, 5.154, 10.26], [9.959, 5.845, 7.978], [2.048, 3.235, 6.836], [8.024, 9.232, 10.839], [10.395, 0.1, 8.373], [6.773, 7.255, 9.645], [1.39, 3.783, 9.363], [3.802, 5.15, 6.204], [4.411, 9.512, 10.018], [5.746, 3.694, 15.57], [8.996, 0.065, 7.511], [6.41, 5.239, 11.169], [4.947, 5.266, 11.819], [0.916, 9.347, 8.112], [7.974, 5.132, 11.604], [5.779, 2.64, 10.068], [5.32, 4.861, 13.344], [6.688, 1.162, 6.624], [2.319, 6.196, 10.103], [2.917, 7.122, 7.72], [6.715, 7.738, 12.494], [4.139, 2.768, 21.214], [1.402, 3.941, 20.885], [8.266, 4.605, 15.887], [6.871, 0.395, 25.538], [3.817, 4.198, 14.726], [4.202, 0.248, 21.417], [8.801, 6.171, 23.898], [9.502, 2.168, 20.629], [7.064, 7.01, 15.225], [10.065, 4.131, 23.157], [7.608, 6.582, 17.788], [8.364, 3.48, 19.684], [0.713, 5.144, 19.327], [10.224, 6.989, 18.944], [3.079, 1.375, 19.923], [5.191, 7.031, 21.006], [0.283, 2.49, 22.115], [5.399, 5.971, 24.408], [8.918, 2.095, 18.144], [5.7, 2.54, 22.626], [6.816, 8.443, 21.469], [3.712, 9.562, 24.366], [5.983, 10.086, 20.718], [10.422, 6.055, 22.585], [7.738, 7.749, 23.192], [1.478, 4.236, 17.72], [10.186, 9.864, 20.5], [0.219, 9.703, 17.919], [6.783, 4.972, 25.382], [9.466, 5.172, 20.665], [0.503, 7.672, 23.662], [5.631, 10.014, 24.348], [8.324, 6.912, 19.761], [9.227, 7.576, 21.683], [7.545, 2.838, 23.448], [6.662, 3.234, 20.875], [6.288, 6.293, 22.661], [4.944, 5.541, 18.181], [2.123, 2.634, 23.283], [6.708, 3.556, 18.231], [2.875, 0.706, 23.11], [6.197, 8.042, 24.518], [9.403, 2.756, 13.931], [9.104, 0.184, 18.973], [3.743, 3.104, 18.761], [6.516, 0.427, 22.73], [4.757, 4.258, 23.384], [6.719, 5.791, 20.129], [3.645, 6.703, 24.91], [2.994, 4.245, 22.282], [2.759, 9.899, 19.281], [7.776, 8.405, 16.891], [8.68, 9.428, 23.809], [10.024, 0.963, 23.253], [1.336, 8.181, 21.378], [9.036, 2.558, 25.487], [5.097, 8.592, 19.588], [1.972, 5.797, 22.875], [4.592, 1.449, 23.934], [5.392, 7.19, 13.944], [2.658, 8.077, 17.512], [8.313, 1.087, 24.368], [4.096, 5.353, 20.894], [10.363, 9.39, 22.538], [8.437, 4.214, 24.583], [7.222, 0.72, 19.696], [1.707, 1.126, 21.329], [4.938, 0.612, 18.228], [2.595, 7.83, 23.666], [1.59, 9.761, 23.414], [5.222, 4.199, 19.64], [6.208, 5.405, 16.738], [0.488, 2.134, 16.241], [1.637, 8.889, 14.095], [3.956, 7.842, 22.252], [9.474, 8.152, 15.744], [0.077, 4.969, 14.636], [2.073, 6.601, 19.536], [2.794, 10.246, 15.788], [7.736, 2.041, 15.71], [5.74, 8.822, 16.72], [7.186, 3.062, 14.086], [9.746, 3.405, 16.336], [6.778, 1.534, 17.533], [9.027, 6.473, 14.547], [9.513, 4.499, 18.252], [1.185, 8.433, 19.447], [4.056, 9.345, 17.634], [8.173, 8.759, 18.978], [2.507, 5.478, 13.884], [1.882, 1.667, 18.321], [3.341, 2.918, 13.301], [0.512, 9.721, 15.86], [3.134, 3.028, 16.165], [3.414, 7.83, 10.491], [8.054, 10.378, 17.136], [10.357, 0.408, 14.414], [4.325, 8.801, 14.178]]}, "structure_after_r2SCAN": {"cell_angstrom": [10.5, 10.5, 31.0], "elements": "Si O O Si Si Si Si O O Si Si O Si O O O O O O Si O O Si O O O O Si O Si O Si O O O O O O Si O O O Si O Si O Si Si O Si O Si Si O O Si O O O O O O O Si O Si O O O O O O O O O O Hf O O O O O O Hf Hf O Hf Hf Hf Hf O Hf O O Hf Hf Hf O O O O O O Hf Hf O O O O O O O Hf O O Hf O O O O O Hf O Hf O O O O O O O Hf O Hf O Hf Hf O O O Hf O Hf Hf O O O O O O O O O U U In In O U U O O O O In O In O O O", "tags": "11100111110010101000110110011010100010101011100001110010100110110111010111121121121111111211121121112122112111212211122121112212122112112111221111111111111111111111111111", "positions_angstrom": [[10.147, 1.589, 13.131], [4.036, 4.432, 10.875], [4.397, 6.825, 11.979], [3.596, 3.694, 6.852], [5.059, 10.08, 8.672], [2.489, 3.058, 17.514], [1.009, 5.475, 13.343], [9.062, 1.031, 12.03], [8.149, 5.182, 13.152], [0.904, 8.468, 12.692], [6.963, 6.134, 8.44], [6.933, 4.547, 8.73], [9.308, 10.138, 11.258], [4.485, 0.013, 5.462], [6.323, 2.012, 13.216], [4.47, 0.942, 7.976], [1.056, 1.935, 12.366], [0.477, 1.61, 8.119], [4.698, 9.013, 7.524], [1.615, 8.083, 7.311], [4.701, 6.174, 15.419], [10.313, 5.79, 9.547], [4.222, 6.594, 6.805], [0.811, 4.818, 11.856], [8.296, 3.771, 10.836], [10.227, 4.294, 7.462], [6.672, 10.283, 8.839], [3.077, 9.89, 14.19], [3.125, 0.476, 13.016], [5.058, 1.201, 6.459], [8.649, 6.644, 11.143], [3.952, 9.093, 6.061], [10.161, 10.48, 9.955], [4.401, 7.62, 5.524], [2.312, 8.982, 6.102], [0.42, 6.954, 7.239], [1.944, 8.658, 11.559], [8.428, 6.353, 7.737], [4.228, 3.13, 9.926], [5.656, 6.439, 7.548], [10.025, 9.186, 12.349], [4.059, 3.789, 8.4], [2.697, 1.887, 12.29], [3.284, 2.035, 10.736], [7.246, 3.262, 9.646], [4.502, 2.638, 6.008], [7.608, 0.792, 7.94], [0.862, 3.185, 7.936], [8.03, 2.126, 8.811], [7.484, 7.806, 10.989], [0.331, 6.995, 13.173], [1.141, 5.153, 10.254], [9.959, 5.845, 7.978], [2.048, 3.235, 6.836], [8.035, 9.295, 10.78], [10.395, 0.1, 8.373], [6.758, 7.303, 9.6], [1.39, 3.783, 9.363], [3.802, 5.15, 6.204], [4.4, 9.535, 10.018], [5.712, 3.788, 15.554], [8.996, 0.065, 7.511], [6.442, 5.314, 11.127], [4.976, 5.331, 11.758], [0.916, 9.347, 8.112], [8.009, 5.22, 11.541], [5.798, 2.657, 10.087], [5.35, 4.929, 13.288], [6.688, 1.162, 6.624], [2.297, 6.209, 10.11], [2.917, 7.122, 7.72], [6.76, 7.807, 12.434], [4.206, 2.9, 21.066], [1.453, 4.089, 20.758], [8.167, 4.809, 15.699], [6.948, 0.524, 25.401], [3.822, 4.298, 14.637], [4.278, 0.374, 21.3], [8.878, 6.301, 23.761], [9.531, 2.365, 20.552], [7.046, 7.258, 15.168], [10.142, 4.26, 23.019], [7.572, 6.827, 17.693], [8.357, 3.686, 19.655], [0.714, 5.26, 19.222], [10.244, 7.125, 18.817], [3.188, 1.512, 19.796], [5.28, 7.146, 20.882], [0.368, 2.619, 21.996], [5.475, 6.101, 24.27], [9.046, 2.316, 18.114], [5.769, 2.686, 22.52], [6.919, 8.558, 21.271], [3.788, 9.692, 24.229], [6.049, 10.234, 20.566], [10.497, 6.181, 22.467], [7.814, 7.879, 23.054], [1.331, 4.22, 17.618], [10.243, 10.006, 20.406], [0.279, 9.843, 17.83], [6.86, 5.102, 25.244], [9.521, 5.314, 20.537], [0.58, 7.802, 23.524], [5.708, 10.143, 24.21], [8.346, 7.105, 19.64], [9.325, 7.712, 21.557], [7.622, 2.967, 23.311], [6.69, 3.366, 20.773], [6.376, 6.424, 22.52], [4.979, 5.707, 18.106], [2.2, 2.764, 23.145], [6.737, 3.688, 18.148], [2.952, 0.836, 22.973], [6.273, 8.172, 24.381], [9.341, 2.877, 13.767], [9.196, 0.375, 18.898], [3.668, 3.305, 18.648], [6.593, 0.556, 22.593], [4.834, 4.388, 23.247], [6.824, 5.863, 20.001], [3.721, 6.832, 24.772], [3.062, 4.379, 22.154], [2.824, 9.975, 19.212], [7.8, 8.62, 16.782], [8.756, 9.558, 23.672], [10.1, 1.092, 23.116], [1.457, 8.335, 21.237], [9.112, 2.688, 25.35], [5.169, 8.702, 19.425], [2.048, 5.927, 22.738], [4.668, 1.578, 23.797], [5.397, 7.308, 13.837], [2.658, 8.229, 17.467], [8.39, 1.217, 24.231], [4.175, 5.489, 20.787], [10.435, 9.532, 22.434], [8.514, 4.344, 24.446], [7.331, 0.89, 19.612], [1.789, 1.266, 21.19], [4.958, 0.79, 18.416], [2.671, 7.96, 23.528], [1.666, 9.891, 23.277], [5.231, 4.316, 19.508], [6.23, 5.576, 16.64], [0.41, 2.224, 16.085], [1.643, 9.004, 14.092], [4.046, 7.973, 22.108], [9.498, 8.306, 15.693], [0.089, 5.039, 14.648], [2.074, 6.67, 19.429], [2.893, 10.353, 15.761], [7.887, 2.305, 15.782], [5.767, 9.218, 16.64], [7.228, 3.285, 14.113], [9.755, 3.568, 16.384], [6.802, 1.673, 17.501], [9.023, 6.609, 14.508], [9.407, 4.762, 18.09], [1.209, 8.548, 19.326], [4.087, 9.486, 17.597], [8.244, 8.956, 18.859], [2.51, 5.591, 13.851], [1.954, 1.688, 18.181], [3.331, 3.026, 13.224], [0.494, 9.903, 15.768], [3.08, 3.14, 16.055], [3.377, 7.859, 10.415], [8.142, 10.594, 17.051], [10.328, 0.53, 14.293], [4.337, 8.906, 14.085]]}, "run_times": ["melt and quench of 2 cells with the learned potential PET-MAD, 64 runs (170 atoms): 2,720 to 5,560 s each on 4 vCPUs (AMD EPYC, Intel Xeon).", "r²SCAN relaxation, 128 runs (170 atoms): 458 to 3,159 s each on 16 vCPUs (AMD EPYC, Intel Xeon).", "HSE06 single point, 4 runs (170 atoms): 828 to 1,350 s each on 16 vCPUs (AMD EPYC, Intel Xeon)."]}